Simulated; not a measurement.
{"film": "amorphous In–Ga–Zn oxide (In:Ga:Zn = 3:1:1)", "defect": "an oxygen vacancy", "method": "Plane-wave PAW DFT in VASP 6.6.1, with the potentials In_d, Ga_d_GW, Zn, O and H, at 450 eV, in a periodic amorphous cell of about 72 metal atoms, made self-consistent at the one k-point (¼, ¼, ¼). Each run begins with a rough one in PBEsol, which in a charged cell gives a BRMIX warning, as it starts from neutral atoms. Every run is a single point at a structure that r²SCAN relaxed in our DFT code, in a cell that a learned potential had quenched. A defect's structure is a minimum from a search about one site. It needn't be the lowest there, nor its charge the stable one. The cell has one defect for about 100 O, and a uniform background cancels any charge. Its O are matched to the perfect film's by the least movement, which also names any vacant site, and a distance from the defect is from the nearest of that site and its H. r²SCAN and LAK are meta-GGAs, and HSE06 is a screened hybrid. A quadrupole coupling, as NMR sees it, is C_Q = eQV_zz/h, where V_zz is the largest principal value in size of the electric field gradient at the nucleus, with the atoms at rest and no spin. η is that tensor's asymmetry, from 0 to 1, and near 1 the sign of C_Q means little. Q is 2.85783 for ²H, −25.58 for ¹⁷O, 772 for ¹¹⁵In, 107 for ⁷¹Ga and 122 for ⁶⁷Zn, in mb (Pyykkö, Mol. Phys. 116, 1328, 2018), the last good to 8%. The cores are frozen, so their polarisation is left out. The atoms described are any H, any hydroxyl's O, the nearest metal to any H on metal and, where electrons are trapped, the nearby metal or pair of metals whose spheres gain most s electrons in r²SCAN. Beside an H, those must also match the metals that hold the electrons in our DFT code. If that leaves no O or no metal, the most changed one is added, which is that within 4 Å whose 1s level the defect moves most, up or down. In, Ga and Zn count as bonded to O within 2.65, 2.35 and 2.5 Å, and to H within 2.45, 2.2 and 2.25, and H to O within 1.3.", "film's_making": "The film is modelled by 8 cubic, periodic and stoichiometric cells of 168 atoms, with no surface and no hydrogen of their own. A learned potential cooled each from a melt, at 10 K/ps from 1,900 to 700 K, at no pressure. r²SCAN relaxed the cells to zero pressure, though a cube keeps a shear stress of about 1 GPa, and aged them: it put a vacancy (neutral, and +2) or a proton at each O, or a hydride beside each metal atom, relaxed, undid that and relaxed again, and kept any form that was over 0.04 eV lower with no O–O or metal–metal bond. A wider search can still find lower ones. A sputtered or ALD film isn't made so, and its structure may differ.", "known_errors": "Against PySCF's r²SCAN with all electrons in 11 small molecules, the gradients at In, Ga and Zn were on average 10 to 12% too small with the usual potentials, and 2 to 4% with semicore ones, which free the next s and p shells. With either they were about 4% too small at O, and 3% too large at H. In four cells of amorphous InGaZnO₄, semicore potentials raised In's by 10%, Ga's by 9% and Zn's by 4%. No value here is corrected for that. In five defects' cells with the usual potentials, a cutoff of 600 eV or four k-points moved an element's in r²SCAN by under 1% on average. No larger cell was tried, and no second code has repeated a film.", "lab_check": "Against seven measured couplings of Zn, Ga and O in crystalline oxides and hydroxides, r²SCAN's median miss was 20%, which misses our bar of 15%, LAK's 20% and HSE06's 18%. r²SCAN's were 20 to 26% too small at three Ga, 43% at the one Zn, and up to 17% too large at three O. With semicore potentials, which we tried afterwards, its median miss was 18%. We found none at In or H, or in a film.", "series": "Quadrupole couplings: oxygen vacancies in amorphous In–Ga–Zn oxide (In:Ga:Zn = 3:1:1)", "cell": {"name": "cell 4, site 114", "atoms_with_no_defect": "In42 Ga14 Zn14 O98", "side_Å": 13.01, "film's_density_g/cm³": 6.27}, "charge": "0", "metals_about_the_vacant_site_in_the_perfect_film": "In2Zn", "atoms_within_4_Å_of_the_defect_or_described_below,_by_their_numbers_in_this_cell,_xyz_in_Å": "the vacant site: 0.00 0.00 0.00; In 5: 1.03 -0.32 -0.73; In 25: -1.87 1.08 -0.10; O 81: -1.71 0.24 1.86; Zn 66: -0.79 -1.29 2.30; O 130: 1.36 0.55 -2.66; O 88: 1.47 -2.52 -0.99; O 129: -1.65 -2.48 -0.88; O 70: -1.57 1.80 -2.00; Ga 46: -0.12 -3.19 -0.27; O 126: 3.22 -0.41 -0.50; O 72: -0.35 -3.03 1.59; O 120: 2.68 0.89 2.03; In 18: 1.52 2.53 -1.94; O 71: 0.92 -1.16 3.24; O 83: 1.13 3.38 -0.06; O 156: -1.87 2.78 1.22; In 28: -1.00 1.83 3.02; Zn 58: -1.78 -1.89 -2.69; O 109: -3.76 0.18 -0.20", "about_this_form": ["The film doesn't go back once this defect is undone, so its changes include a lasting rearrangement."], "nuclei": [{"nucleus": "¹⁷O of atom 88", "is": "the most changed O within 4 Å", "neighbours_(and_how_many_O_each_metal_has)": "Ga at 1.87 Å (4 O), In at 2.20 Å (5 O), In at 2.26 Å (3 O), In at 2.43 Å (6 O)", "from_the_defect_Å": 3.08, "in_the_perfect_film": "Ga at 1.87 Å (4 O), In at 2.13 Å (5 O), In at 2.16 Å (5 O)", "moved_from_there_Å": 0.53, "in_the_perfect_film_in_r²SCAN": {"C_Q_MHz": 3.55, "η": 0.91}, "C_Q_MHz": {"r²SCAN": -2.24, "LAK": -2.16, "HSE06": -2.33}, "η": {"r²SCAN": 0.75, "LAK": 0.77, "HSE06": 0.77}}, {"nucleus": "¹¹⁵In of atom 5", "is": "a metal with a share of the trapped electrons", "neighbours": "O at 2.14, 2.21 and 2.26 Å; nearest metal Ga at 3.13 Å", "from_the_defect_Å": 1.3, "in_the_perfect_film": "O at 2.06, 2.06, 2.11, 2.16 and 2.17 Å; nearest metal Ga at 3.13 Å", "moved_from_there_Å": 0.85, "s_electrons_gained_in_r²SCAN": 0.25, "in_the_perfect_film_in_r²SCAN": {"C_Q_MHz": 132, "η": 0.42}, "C_Q_MHz": {"r²SCAN": -296, "LAK": -309, "HSE06": -313}, "η": {"r²SCAN": 0.9, "LAK": 0.84, "HSE06": 0.87}}], "other_atoms_within_4_Å": {"columns": "the atom (and its neighbours), its distance from the defect in Å, C_Q in MHz in the perfect film in r²SCAN, the same here in r²SCAN, LAK and HSE06, and η here in r²SCAN", "rows": ["In 25 (4 O, was 5 O) 2.16 124 272 -266 288 0.99", "O 81 (In2Zn2) 2.54 -4.78 3.55 -3.37 3.76 0.96", "Zn 66 (4 O) 2.75 -18.1 -27.4 -27.6 -28.7 0.24", "O 130 (In3Zn) 3.04 -1.30 -2.42 -2.26 -2.53 0.79", "O 129 (GaZn2) 3.11 4.50 4.30 4.03 4.45 0.74", "O 70 (In3, was In3Zn) 3.12 2.40 4.04 3.77 4.20 0.70", "Ga 46 (4 O) 3.21 -17.8 -15.3 -15.3 -16.1 0.70", "O 126 (In4) 3.29 1.98 2.62 2.40 2.78 0.48", "O 72 (InGaZn2) 3.44 -1.67 2.14 2.03 2.27 0.96", "O 120 (In2Ga) 3.48 4.79 4.52 4.21 4.72 0.67", "In 18 (5 O) 3.54 328 254 251 265 0.26", "O 71 (In2GaZn) 3.56 -3.16 -4.13 -3.97 -4.24 0.47", "O 83 (In2Zn) 3.57 4.79 4.13 3.75 4.41 0.58", "O 156 (In2Zn2) 3.57 2.42 2.32 2.23 2.40 0.76", "In 28 (5 O) 3.67 -286 -272 -270 -291 0.32", "Zn 58 (4 O) 3.74 21.0 26.9 27.4 27.4 0.49", "O 109 (In2Zn) 3.77 4.17 4.34 4.02 4.56 0.45"]}, "run_times": ["r²SCAN ground state, with core levels and field gradients, in VASP, 2 runs (167 to 168 atoms): 414 to 842 s each on 16 vCPUs (AMD EPYC).", "LAK ground state, with core levels and field gradients, in VASP (167 atoms): 667 s on 16 vCPUs (AMD EPYC).", "HSE06 ground state, with core levels and field gradients, in VASP (167 atoms): 4,030 s on 16 vCPUs (AMD EPYC)."]}